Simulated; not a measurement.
{"formula": "LiFeAsO4", "space_group": "Pnma", "property": "refractive index and optical absorption", "method": {"name": "r²SCAN+U by independent particles, moved to HSE06's gap, without excitons, local fields, phonons or spin–orbit coupling", "program": "dft", "known_error": "We have no test on magnets, and in our tests on 54 other crystals with direct gaps over 1.2 eV, it missed the refractive index measured below the gap by 3% on average."}, "notes": ["In a magnet one shift for all transitions is crude, and those within an ion's own shell, which colour many such crystals, are missing.", "The onsets share the error of HSE06's gap. In our tests on 44 magnetic insulators of 3d metals, HSE06 missed the measured gap, mostly an edge of absorption, by 0.7 eV on average, and was usually too wide.", "The remaining notes are on the crystal's structure and ground state.", "In our tests on oxides, the gap in r²SCAN with a U missed measured ones by 0.5 eV on average, and was about as often too wide as too narrow.", "r²SCAN+U can choose the wrong magnetic order, or give one to a crystal that really has none."], "values": {"refractive_index_at_long_wavelengths": 1.82, "electronic_permittivity": 3.3, "refractive_index_at_589_nm": 1.85, "refractive_index_at_589_nm_by_polarisation": {"along a": 1.84, "along b": 1.82, "along c": 1.88}, "birefringence_at_long_wavelengths": 0.054, "birefringence_at_589_nm": 0.054, "abbe_number": 36, "onset_of_direct_absorption_at_1_per_μm_eV": 4.07, "onset_above_band_gap_eV": 1.31, "onset_of_direct_absorption_at_10_per_μm_eV": 5.4, "direct_absorption_at_589_nm_per_μm": 0, "efficiency_of_an_ideal_solar_cell_0.5_μm_thick_by_direct_absorption_percent": 0.8}, "structure": {"cell": {"a": 10.591, "b": 6.082, "c": 4.872}, "sites": [["Li", "4a", 0, 0, 0], ["Fe", "4c", 0.2223, 0.25, 0.4836], ["As", "4c", 0.4069, 0.25, 0.9327], ["O", "4c", 0.0521, 0.25, 0.7124], ["O", "4c", 0.407, 0.25, 0.2767], ["O", "8d", 0.1692, 0.5335, 0.2823]], "relaxed_in": "r²SCAN+U (U = 2.5 eV on Fe)", "starting_structure": "a calculated one from the Materials Project"}, "ground_state": {"method": "r²SCAN+U", "program": "dft", "energy_above_hull_meV_per_atom": 7, "magnetic_order": "antiferromagnetic"}, "notes_on_the_results": {"notes": ["Every transition is moved up by 0.62 eV, which makes the least direct gap 2.81 eV, as in HSE06. The band gap in HSE06 is 2.77 eV, and without phonons nothing is absorbed between the two.", "The transition across r²SCAN+U's least direct gap, at Γ, is weak: its Kane energy 2|p|²/m is 0.02 eV, as a mean over polarisations (0.06 along a, 0.00 along b and 0.00 along c). The first transition at that point whose mean Kane energy is 1 eV or more lies 2.45 eV higher.", "Direct absorption that is under 1 per μm, but can still matter in a thick piece, begins at the least direct gap of 2.81 eV.", "Some polarisation reaches 1 per μm at 3.97 eV, and at 4.24 eV all of them do, a spread of 0.27 eV. By axis, it is first reached at 3.97 eV along a, 4.17 eV along b and 4.24 eV along c. In between, the strongest absorption falls back to 1.8 per μm, at 4.21 eV.", "Up to 10 eV, the mean ε₂, smoothed, has peaks of 2.2 at 6.6 eV and 3.0 at 9.2 eV.", "Sunlight (AM1.5G) offers 3.4 mA/cm² above the band gap of 2.77 eV, of which a film 500 nm thick on a mirror, with no reflection at its front, absorbs 0.4. With only the radiative loss of a perfect absorber with that gap, a film's efficiency would be 0.8%."]}, "run_times": {"this_property": ["HSE06 single point with band energies (28 atoms, 30 k-points, bands at 6 k-points, spin-polarised): 2.1 min on 16 vCPUs (AMD EPYC).", "r²SCAN+U single point with independent-particle optics, 2 runs (28 atoms, 120 k-points, spin-polarised): 79 s (1 k-point for the optics, 58 empty bands) and 20 min (93 empty bands) on 16 vCPUs (AMD EPYC).", "Together these used 6.3 vCPU-hours."]}}